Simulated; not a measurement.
{"formula": "Ag2CmO4", "space_group": "C2/c", "property": "refractive index and optical absorption", "method": {"name": "r²SCAN by independent particles, moved to HSE06's gap, without excitons, local fields, phonons or spin–orbit coupling", "program": "dft", "known_error": "We have no test on magnets, and in our tests on 54 other crystals with direct gaps over 1.2 eV, it missed the refractive index measured below the gap by 3% on average."}, "notes": ["The onsets share the error of HSE06's gap. We have no test on such magnets, and in our tests on four magnetic dioxides of actinides HSE06 missed the measured gap by 0.3 eV on average.", "Coordinates of k are in the reciprocal axes of the conventional cell.", "The remaining notes are on the crystal's structure and ground state.", "Nearly all the compounds of Cm from which the hull is built are copies of like elements' compounds, so a missing competing phase is likelier than usual.", "A non-collinear magnetic order, of which none was calculated, may be lower.", "r²SCAN can choose the wrong magnetic order, or give one to a crystal that really has none."], "caution": "Some of these results are doubtful; see the notes after them.", "structure": {"cell": {"a": 8.312, "b": 10.204, "c": 5.966, "beta": 133.21}, "sites": [["Ag", "4a", 0, 0, 0], ["Ag", "4c", 0.25, 0.25, 0], ["Cm", "4e", 0, 0.3754, 0.25], ["O", "8f", 0.1653, 0.1831, 0.2235], ["O", "8f", 0.1913, 0.4277, 0.0831]], "relaxed_in": "r²SCAN", "starting_structure": "a guess, made by putting other elements into another crystal's structure, with its cell estimated from like compounds, by learned potentials and a fit to DFT's volumes"}, "values": {"refractive_index_at_long_wavelengths": 2.85, "electronic_permittivity": 8.13, "refractive_index_at_589_nm": 3.32, "refractive_index_at_589_nm_by_polarisation": {"nearly perpendicular to the bc plane": 2.94, "at 8° from c": 3.28, "along b": 3.69}, "birefringence_at_long_wavelengths": 0.48, "birefringence_at_589_nm": 0.752, "abbe_number": null, "onset_of_direct_absorption_at_1_per_μm_eV": 1.59, "onset_above_band_gap_eV": 0.39, "onset_of_direct_absorption_at_10_per_μm_eV": 1.86, "direct_absorption_at_589_nm_per_μm": 17, "efficiency_of_an_ideal_solar_cell_0.5_μm_thick_by_direct_absorption_percent": 22.7}, "ground_state": {"method": "r²SCAN", "program": "dft", "energy_above_hull_meV_per_atom": 0, "magnetic_order": "ferrimagnetic"}, "notes_on_the_results": {"notes": ["Every transition is moved up by 1.12 eV, which makes the least direct gap 1.44 eV, as in HSE06. The band gap in HSE06 is 1.20 eV, and without a phonon or the flip of a spin nothing is absorbed between the two.", "The transition across r²SCAN's least direct gap, at the zone-boundary point k = (0, 1, 0), is weak: its Kane energy 2|p|²/m is 0.06 eV, as a mean over polarisations. The first transition at that point whose mean Kane energy is 1 eV or more lies 2.70 eV higher.", "Some polarisation reaches 1 per μm at 1.45 eV, and at 1.82 eV all of them do, a spread of 0.37 eV. The first polarisation lies along a and the last at 66° from c, 67° apart.", "Up to 8 eV, the mean ε₂, smoothed by 0.1 eV, has peaks of 7.4 at 2.7 eV and 8.4 at 4.1 eV.", "Light of 589 nm lies above the direct gap, so the index there is the real part of a complex one, which we haven't tested and which can change fast with the wavelength. The mean index doesn't rise from 656 nm to 486, where it is 3.52 and 3.28, so it has no Abbe number.", "Sunlight (AM1.5G) offers 40.0 mA/cm² above the band gap of 1.20 eV, of which a film 500 nm thick on a mirror, with no reflection at its front, absorbs 27.6 by direct transitions. With only the radiative loss of a perfect absorber with that gap, a film's efficiency would be 22.7%. That is as uncertain as the absorption near the edge.", "The shift exceeds the gap that it corrects, so the strength of the absorption near the edge is uncertain. Where that absorption is strong, the index is uncertain too, even at long wavelengths. In a magnet one shift for all transitions is crude, and those within an ion's own shell, which colour many such crystals, are missing. If p, d or f levels of Cm form a band edge, spin–orbit coupling mixes them, which can brighten a weak or forbidden transition, though not one that parity forbids, and can shrink the spread between polarisations. r²SCAN misplaces the f levels of Cm, so the transitions from or to them are unreliable.", "The remaining notes are on the crystal's structure and ground state.", "Without a U, the gap in r²SCAN of a compound with moments on an open d shell can be several times too narrow."]}, "run_times": {"this_property": ["HSE06 single point with band energies (14 atoms, 45 k-points, bands at 10 k-points, spin-polarised): 4.1 min on 16 vCPUs (Intel Xeon).", "r²SCAN single point with independent-particle optics, 2 runs (14 atoms, 252 k-points, spin-polarised): 92 s (1 k-point for the optics, 41 empty bands) and 20 min (65 empty bands, k·p interpolation between the k-points) on 16 vCPUs (Intel Xeon).", "Together these used 6.7 vCPU-hours."]}}